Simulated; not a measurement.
{"formula": "CaYPd2", "space_group": "P4/mmm", "property": "relaxed structure and formation energy", "method": {"name": "r²SCAN", "program": "dft", "known_error": "On alloys and other crystals with few anions or none in our tests, it missed measured formation enthalpies by 0.05 eV per atom and volumes by 1.5% on average. Its competing phases and elements may have used one too. Put on one zero, their energies agreed within 0.13 meV per atom in nine of ten, but about one magnetic run in fifty ended in another state."}, "notes": ["A learned potential took the relaxation's first steps, and DFT finished it. No distortion of lower symmetry was looked for, except any that an order of spins or orbitals brings, so the crystal may be unstable against one.", "The hull is built from a list of measured and predicted phases of these elements, in the same method. Most of those were relaxed by a learned potential and then loosely by DFT, which in a few left the potential's cell as it was.", "In our tests the cohesive energies of 22 transition metals missed by 0.4 eV per atom on average, and a compound carries its elements' errors in proportion.", "The states at the Fermi level are averaged over about 0.1 eV.", "The formation energy is relative to fcc Ca, hcp Y (ferromagnetic in r²SCAN, unlike the real metal; the moments lower that metal by about 40 meV per Y atom) and fcc Pd (ferromagnetic in r²SCAN, unlike the real metal; the moments lower that metal by about 10 meV per Pd atom)."], "caution": "Some of these results are doubtful; see the notes after them.", "structure": {"cell": {"a": 3.504, "c": 7.062}, "sites": [["Ca", "1a", 0, 0, 0], ["Y", "1b", 0, 0, 0.5], ["Pd", "2h", 0.5, 0.5, 0.2709]], "relaxed_in": "r²SCAN", "before_relaxation": {"source": "a calculated one from the Alexandria database", "space_group": "P4/mmm", "cell": {"a": 3.514, "c": 7.122}, "sites": [["Ca", "1a", 0, 0, 0], ["Y", "1b", 0, 0, 0.5], ["Pd", "2h", 0.5, 0.5, 0.2691]]}}, "values": {"formation_energy_eV_per_atom": -0.805, "energy_above_hull_meV_per_atom": 0, "cohesive_energy_eV_per_atom": 4.41, "band_gap_eV": 0.0, "states_at_fermi_level_per_eV_per_atom": 0.49, "unenhanced_sommerfeld_coefficient_mJ_per_K2_per_mol_of_atoms": 1.16, "density_g_per_cm3": 6.55, "volume_Å3_per_atom": 21.67, "magnetic_order": "none", "dimensions_of_bonding": 3, "is_polar": false, "nearest_neighbours_Å": {"Y–Pd": 2.96, "Ca–Pd": 3.13}, "neighbours": {"Ca": "8 Pd at 3.13 Å, 4 Ca at 3.50 Å and 2 Y at 3.53 Å", "Y": "8 Pd at 2.96 Å, 4 Y at 3.50 Å and 2 Ca at 3.53 Å", "Pd": "4 Y at 2.96 Å, 4 Ca at 3.13 Å and 5 Pd (1 at 3.24 and 4 at 3.50 Å)"}, "lowest_mixture_of_other_formulas": [{"formula": "Y3Pd4", "space_group": "R-3", "share_of_atoms": 0.583, "formation_energy_eV_per_atom": -0.933, "structure_is_from": "the Materials Project"}, {"formula": "Ca3Pd2", "space_group": "R-3", "share_of_atoms": 0.417, "formation_energy_eV_per_atom": -0.621, "structure_is_from": "the Materials Project"}], "energy_above_that_mixture_meV_per_atom": -2}, "notes_on_the_results": {"notes": ["Learned potentials relaxed some other structures of this formula and put them higher, and DFT didn't calculate them, so one may still be lower. The nearest is in space group Fm-3m, and is estimated to lie about 20 meV per atom higher.", "The relaxed crystal is itself among the listed phases, one from Alexandria.", "No lower state came from starting with parallel or opposed spins."]}, "run_times": {"relaxation_and_ground_state": ["The learned potential PET-MAD, first guess at the structure, which DFT may not use (4 atoms): 10 s on 4 vCPUs (Intel Xeon).", "r²SCAN single point, 11 runs: from 6 s (4 atoms, 384 k-points, light settings) to 16 s (8 atoms, 192 k-points, spin-polarised, light settings) on 4 vCPUs (AMD EPYC), summing to 1.8 min.", "r²SCAN relaxation (4 atoms, 432 k-points, 4 steps): 10 s on 4 vCPUs (AMD EPYC).", "r²SCAN relaxation (4 atoms, 2,352 k-points, 5 steps): 10 s on 16 vCPUs (AMD EPYC).", "r²SCAN single point with band energies (4 atoms, 512 k-points, bands at 242 k-points): 15 s on 4 vCPUs (AMD EPYC).", "Together these used 12 vCPU-minutes."]}}